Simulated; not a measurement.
{"material": "amorphous Ge₄₃Sb₂₃Te₃₄", "family": "infrared chalcogenide glasses", "design": {"base": "Ge", "second": "Te", "second_percent": 34, "third": "Sb", "third_percent": 23, "fourth": null, "fourth_percent": 0}, "nominal_atomic_percent": {"Ge": 43.0, "Sb": 23.0, "Te": 34.0}, "method": "One cell of this glass, which learned potentials quenched from the melt and DFT then relaxed. One cell's values scatter about the glass's. The melts were cooled under a load, which was chosen to bring six trial glasses near their measured densities. So fast a quench leaves more disorder than a real glass has, and the composition may really crystallise or unmix. VASP then calculated the cells in r²SCAN+rVV10 at one k-point, without spin. A cell counts as relaxed if no force is over 0.15 eV/Å. A learned potential proposes how the ions follow a strain or a field, and directions in which it slides are pinned. That can leave one cell's modulus a fifth too high. The moduli are Voigt's averages, an upper bound. Neighbours are counted within 0.4 Å of the sum of their covalent radii but not across four-membered rings, and their means are over the atoms. The mean bond length averages each kind of bond's median. The formation energy is from the elements' crystals and molecules, whose runs had their own cutoff and k-meshes, with no correction. The electrons' responses are plain r²SCAN's. The spectrum is of independent electrons on a finer mesh, with the empty bands raised by HSE06's shift. Tauc's line is fitted where α is 100,000 to 400,000 per cm. The index is at 1550 nm, from that spectrum alone. The index leaves out the defects' absorption, below the Tauc gap or under 0.25 eV in r²SCAN. A nearly gapless cell's index can be a fifth from the others'.", "check_against_measurements": {"summary": "Against measurements on chalcogenide films and glasses, this method's mean error, and its root-mean-square error in a change, were: density 3% low and 4% (32 cases, and 1 with no value); Young's modulus 14% low and 20% (32 cases); index 7% high and 11% (18 cases); dielectric constant κ 4% high and 24% (8 cases, and 2 with no value); Tauc gap 22% low and 29% (27 cases). Over amorphous materials of all sorts, they were 1% high and 2% for 50 bond lengths, and 1% high and 13% for 53 coordination numbers. Between like materials the Tauc gap did no better than predicting no change. There were too few cases to judge dielectric constant κ. No formation energy or thermal conductivity was compared.", "properties": {"density": {"bar": "met", "least_change_taken_as_resolved": "10%"}, "Young's modulus": {"bar": "missed, with an error in a change of 20%, against a bar of 13% and 44% for predicting no change", "least_change_taken_as_resolved": "22%"}, "refractive index": {"bar": "missed, with an error in a change of 11%, against a bar of 3.5% and 22% for predicting no change", "least_change_taken_as_resolved": "13%"}, "mean bond length": {"bar": "missed, with an error in a change of 2.7% among films, against a bar of 2% and 22% for predicting no change", "least_change_taken_as_resolved": "4%"}, "mean coordination number": {"bar": "missed, with an error in a change of 13% (15% among films), against a bar of 10% and 69% for predicting no change", "least_change_taken_as_resolved": "17%"}}, "failed": {"Tauc gap, between like materials": "an error in a change of 29%, against a bar of 9% and 24% for predicting no change"}}, "atoms_in_the_cell": {"Ge": 42, "Sb": 22, "Te": 33}, "density_g_per_cm3": 5.672, "youngs_modulus_gpa": 36.144, "mean_coordination": 3.155, "mean_bond_length_angstrom": 2.677, "formation_energy_ev_per_atom": 0.092, "bulk_modulus_gpa": 26.476, "shear_modulus_gpa": 14.202, "failures": [], "structure_from_the_learned_potential": {"cubic_cell_side_angstrom": 14.294, "positions_angstrom": {"Ge": [[10.237, 8.496, 2.327], [4.066, 6.658, 12.19], [1.434, 13.237, 9.924], [7.781, 7.127, 10.093], [12.453, 6.399, 0.733], [7.124, 4.924, 11.143], [4.645, 7.553, 1.697], [13.433, 12.295, 9.995], [1.43, 0.213, 2.118], [6.071, 8.995, 9.669], [2.165, 4.543, 8.135], [9.89, 12.307, 0.971], [3.095, 12.556, 11.743], [9.312, 13.663, 9.944], [2.498, 12.322, 2.526], [5.846, 10.436, 7.432], [3.955, 7.731, 9.98], [2.849, 1.474, 6.266], [0.299, 0.165, 14.189], [11.748, 14.18, 9.924], [13.052, 7.188, 4.418], [8.739, 3.063, 10.599], [9.859, 2.849, 8.155], [1.939, 4.102, 0.098], [5.712, 7.779, 13.751], [5.004, 9.565, 3.127], [8.938, 11.181, 10.021], [9.522, 7.8, 11.809], [10.745, 9.575, 10.59], [12.212, 13.736, 4.085], [9.216, 12.664, 6.489], [7.868, 9.054, 13.227], [9.137, 6.558, 8.078], [4.119, 3.725, 1.219], [12.115, 0.282, 13.962], [6.593, 10.298, 4.885], [0.213, 6.467, 2.38], [8.422, 10.665, 7.696], [11.664, 13.045, 6.401], [9.503, 8.608, 6.624], [2.979, 9.158, 4.485], [4.392, 11.21, 1.428]], "Sb": [[11.586, 6.008, 12.367], [8.271, 10.141, 1.447], [5.819, 4.078, 8.012], [10.232, 5.779, 2.261], [3.142, 9.709, 7.076], [1.602, 6.469, 13.195], [1.567, 1.977, 12.653], [8.393, 12.163, 4.046], [14.029, 7.726, 10.755], [10.108, 3.571, 12.869], [6.307, 14.171, 3.437], [6.276, 2.866, 14.178], [12.11, 8.395, 8.562], [2.296, 6.53, 4.623], [10.839, 12.558, 12.757], [2.024, 8.191, 1.131], [2.465, 12.613, 7.452], [6.75, 10.861, 11.536], [3.992, 6.42, 7.546], [9.677, 0.851, 1.056], [12.79, 10.593, 12.002], [0.721, 1.529, 9.778]], "Te": [[7.686, 5.333, 13.763], [0.925, 10.603, 3.704], [3.338, 2.162, 8.903], [7.608, 7.873, 4.941], [13.227, 11.242, 7.543], [6.216, 12.978, 0.831], [7.931, 0.733, 11.689], [7.581, 2.675, 2.359], [0.242, 3.814, 2.042], [4.618, 4.225, 11.529], [8.223, 4.571, 6.583], [12.165, 9.026, 0.599], [11.4, 5.212, 4.743], [12.438, 0.96, 7.577], [1.046, 3.558, 6.038], [8.247, 0.511, 7.743], [0.325, 7.504, 6.486], [5.026, 5.38, 3.078], [11.366, 9.342, 4.612], [3.959, 0.624, 12.728], [10.425, 1.287, 3.729], [12.267, 1.836, 11.709], [4.134, 12.679, 4.584], [1.931, 9.413, 10.195], [5.124, 12.788, 8.44], [4.035, 9.927, 13.466], [1.128, 12.09, 13.576], [5.236, 2.63, 5.667], [11.342, 5.566, 8.973], [12.322, 12.117, 2.072], [0.242, 0.535, 4.412], [0.584, 5.016, 10.17], [3.589, 1.645, 2.737]]}}, "structure_relaxed_by_dft": {"cubic_cell_side_angstrom": 14.277, "positions_angstrom": {"Ge": [[10.202, 8.547, 2.37], [4.063, 6.631, 12.217], [1.365, 13.101, 9.903], [7.856, 7.061, 9.971], [12.389, 6.266, 0.857], [7.124, 4.881, 11.003], [4.591, 7.558, 1.688], [13.322, 12.265, 10.071], [1.408, 0.221, 2.054], [6.132, 8.918, 9.63], [2.172, 4.527, 8.177], [9.799, 12.275, 1.071], [3.057, 12.336, 11.648], [9.246, 13.589, 9.921], [2.512, 12.324, 2.49], [5.922, 10.386, 7.438], [4.003, 7.7, 10.002], [2.821, 1.558, 6.168], [0.343, 0.025, 14.068], [11.668, 14.174, 9.927], [13.139, 7.643, 4.334], [8.792, 3.033, 10.563], [9.764, 2.76, 8.007], [1.899, 4.059, 0.09], [5.717, 7.778, 13.779], [4.938, 9.594, 3.068], [8.978, 11.102, 10.018], [9.531, 7.687, 11.772], [10.752, 9.476, 10.597], [12.225, 13.699, 4.06], [9.191, 12.671, 6.444], [7.887, 8.964, 13.185], [9.254, 6.499, 7.957], [4.108, 3.746, 1.211], [12.148, 0.303, 13.939], [6.483, 10.258, 4.87], [0.281, 6.327, 2.54], [8.425, 10.684, 7.693], [11.629, 13.083, 6.402], [9.326, 8.623, 6.552], [2.941, 9.145, 4.448], [4.451, 11.294, 1.371]], "Sb": [[11.57, 5.987, 12.512], [8.211, 10.043, 1.367], [5.938, 4.237, 7.925], [10.196, 5.836, 2.442], [2.988, 9.646, 7.079], [1.575, 6.43, 13.162], [1.773, 1.807, 12.635], [8.296, 12.188, 4.028], [13.997, 7.636, 10.818], [10.084, 3.589, 12.892], [6.255, 14.246, 3.57], [6.229, 2.832, 14.117], [12.121, 8.308, 8.553], [2.225, 6.464, 4.647], [10.807, 12.513, 12.82], [1.923, 8.059, 1.15], [2.219, 12.532, 7.368], [6.779, 10.793, 11.516], [3.97, 6.438, 7.583], [9.667, 0.895, 1.083], [12.739, 10.518, 12.058], [0.802, 1.456, 9.873]], "Te": [[7.629, 5.289, 13.653], [0.896, 10.634, 3.659], [3.378, 2.117, 8.835], [7.439, 7.798, 4.903], [13.167, 11.256, 7.605], [6.277, 13.125, 0.934], [7.962, 0.728, 11.708], [7.665, 2.742, 2.262], [0.324, 3.672, 2.106], [4.618, 4.212, 11.426], [8.237, 4.671, 6.325], [12.29, 8.95, 0.819], [11.517, 5.578, 4.923], [12.351, 1.052, 7.633], [0.994, 3.676, 6.046], [8.095, 0.465, 7.707], [0.553, 7.84, 6.612], [5.048, 5.416, 3.096], [10.982, 9.684, 4.731], [4.124, 0.406, 12.469], [10.401, 1.256, 3.777], [12.267, 1.83, 11.687], [4.095, 12.714, 4.624], [1.916, 9.336, 10.141], [4.95, 12.73, 8.317], [4.069, 9.934, 13.43], [1.193, 11.894, 13.652], [5.233, 2.691, 5.665], [11.501, 5.453, 8.716], [12.3, 12.05, 2.062], [0.235, 0.547, 4.393], [0.414, 4.873, 10.096], [3.587, 1.626, 2.685]]}}, "run_times": ["melt and quench on a learned NEP in LAMMPS, and an anneal on PET-MAD-S 1.6, 6 runs (97 to 103 atoms): 723 to 1,480 s each on 4 vCPUs (AMD EPYC, Intel Xeon).", "r²SCAN+rVV10 relaxation in VASP, 6 runs (97 to 103 atoms): 482 to 1,151 s each on 16 vCPUs (AMD EPYC, Intel Xeon).", "a step, with no result, 4 runs: 81 to 241 s each on 16 vCPUs (AMD EPYC, Intel Xeon).", "r²SCAN+rVV10 elastic constants in VASP, 6 runs (97 to 103 atoms): 802 to 1,581 s each on 16 vCPUs (AMD EPYC).", "HSE06 levels in VASP, 4 runs (97 to 103 atoms): 167 to 234 s each on 16 vCPUs (AMD EPYC, Intel Xeon).", "r²SCAN optical spectrum in VASP, 4 runs (97 to 103 atoms): 356 to 503 s each on 16 vCPUs (AMD EPYC, Intel Xeon)."]}